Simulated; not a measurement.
{"formula": "Ag3In2(PO4)3", "space_group": "C2/c", "property": "surface energy and band edges", "of": {"face": "(1 1 0)", "termination": "half a plane of Ag, with O at 0.14 Å beneath it as cut"}, "method": {"name": "r²SCAN on a slab", "program": "dft"}, "notes": ["The cut leaves half of one plane on each side, and a face that ends in a whole plane can have very different values.", "The cut breaks 14.0 Ag–O (2.55 to 2.90 Å) and 7.0 In–O (2.15 to 2.26 Å) bonds per nm², for the two new faces together.", "The slab is bare and stoichiometric. A learned potential (PET-OMat) chose its cut and starting positions, from which r²SCAN relaxed it, with its middle held.", "The remaining notes are on the crystal's structure and ground state.", "r²SCAN puts Cu's and Ag's filled d levels too high, so such a compound's gap is typically 0.8 to 1.5 eV too narrow, and can close."], "caution": "Some of these results are doubtful; see the notes after them.", "values": {"surface_energy_J_per_m2": null, "ionisation_energy_eV": null, "electron_affinity_eV": null}, "structure": {"cell": {"a": 12.635, "b": 12.875, "c": 6.621, "beta": 113.61}, "sites": [["Ag", "4a", 0, 0, 0], ["Ag", "4e", 0, 0.2188, 0.25], ["Ag", "4e", 0, 0.4976, 0.25], ["In", "8f", 0.2276, 0.3439, 0.1533], ["P", "4e", 0, 0.7695, 0.25], ["P", "8f", 0.2401, 0.3986, 0.6371], ["O", "8f", 0.0522, 0.3009, 0.9555], ["O", "8f", 0.0904, 0.1583, 0.7203], ["O", "8f", 0.1386, 0.0727, 0.3344], ["O", "8f", 0.1684, 0.4984, 0.6298], ["O", "8f", 0.1758, 0.3383, 0.4205], ["O", "8f", 0.241, 0.329, 0.8307]], "relaxed_in": "r²SCAN", "starting_structure": "a calculated one from the Materials Project", "slab": {"atoms": 80, "thickness_A": 17.2, "surface_cell": {"a": 6.62, "b": 9.02, "gamma": 73.7}}}, "ground_state": {"method": "r²SCAN", "program": "dft", "energy_above_hull_meV_per_atom": 0, "magnetic_order": "none"}, "notes_on_the_results": {"notes": ["More than 3.5 Å below the face, neighbouring atoms move 0.5 Å against each other as the slab relaxes, so it may no longer be a piece of this crystal. So its figures are unreliable, and none is given as a value."], "on_the_method": {"known_error": "None applies, since it gives no value."}}, "run_times": {"this_property": ["The learned potential PET-OMat, first guess at the structure, which DFT may not use (40 atoms): 14 s on 4 vCPUs (AMD EPYC).", "The learned potential PET-OMat, screening and relaxations of candidate slabs, 4 runs: from 3.1 min (at most 128 atoms, 1 face) to 18 min (at most 128 atoms, 12 faces) on 16 vCPUs, summing to 39 min.", "r²SCAN single point, 10 runs: from 11 s (40 atoms, 36 k-points) to 1.8 min (120 atoms, 8 k-points, cell with vacuum) on 16 vCPUs, summing to 7.4 min.", "r²SCAN single point (80 atoms, 2 k-points, cell with vacuum): 35 s on 4 vCPUs (AMD EPYC).", "r²SCAN relaxation in a fixed cell, 5 runs (6 k-points, cell with vacuum): from 38 s (80 atoms, 6 steps) to 1.8 min (120 atoms, 7 steps) on 16 vCPUs (AMD EPYC), summing to 5.8 min.", "r²SCAN single point with band energies, 3 runs: from 10 s (40 atoms, 24 k-points, bands at 1 k-point) to 2.7 min (120 atoms, 8 k-points, bands at 17 k-points, cell with vacuum) on 16 vCPUs, summing to 5.5 min.", "r²SCAN single point with band energies (40 atoms, 18 k-points, bands at 1 k-point): 18 s on 4 vCPUs (Intel Xeon).", "HSE06 single point with band energies (40 atoms, 24 k-points, bands at 1 k-point): 34 s on 32 vCPUs (AMD EPYC).", "HSE06 single point, 2 runs (80 atoms, cell with vacuum): 63 s (2 k-points) and 2.1 min (4 k-points) on 16 vCPUs.", "Together these used 17 vCPU-hours.", "These runs were for 3 cuts of its faces together."]}}